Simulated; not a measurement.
{"formula": "CaPdF6", "space_group": "R-3", "property": "Seebeck coefficient against doping and temperature", "of": {"carriers": "holes"}, "method": {"name": "Boltzmann equation at a constant relaxation time, on r²SCAN's bands with spin–orbit coupling", "program": "The DFT code and BoltzTraP2 26.3.1"}, "notes": ["BoltzTraP2 interpolated the bands from 60 k-points that symmetry leaves distinct, and misses further points near the edges by about 1 meV.", "Each mass is that of one parabolic band with as many holes and the same conductivity or Seebeck coefficient.", "The values without an axis are for grains of all orientations side by side.", "While one sign of carrier conducts, the coefficient depends on how the relaxation time changes with energy, and not on its length. The second set of values has scattering in proportion to the density of states, which in doped crystals missed measurements by more, nearly always falling short, and sometimes had the wrong sign.", "Doping only moves the Fermi level in the static crystal's bands, which is crude at 10²¹ per cm³. Phonon drag and polarons are left out, and whether the crystal can be so doped or so heated isn't calculated.", "The remaining notes are on the crystal's structure and ground state.", "In our tests on compounds of Rh, Ir, Pd, Pt or Au with oxygen or a halogen, the gap in r²SCAN was typically 30 to 50% narrower than HSE06's, which may itself be too wide."], "caution": "Some of these results are doubtful; see the notes after them.", "values": {"net_doping_per_cm3": [1e+18, 1e+19, 1e+20, 1e+21], "seebeck_coefficient_microvolt_per_K": {"300 K": [843, 645, 446, 246], "600 K": [872, 674, 475, 275], "900 K": [895, 697, 498, 299]}, "seebeck_coefficient_with_scattering_by_density_of_states_microvolt_per_K": {"300 K": [878, 680, 482, 289], "600 K": [919, 721, 522, 323], "900 K": [924, 726, 527, 327]}, "seebeck_coefficient_by_axis_microvolt_per_K": {"a": {"300 K": [841, 642, 444, 244], "600 K": [870, 671, 472, 272], "900 K": [894, 696, 497, 298]}, "c": {"300 K": [848, 649, 451, 251], "600 K": [876, 678, 479, 279], "900 K": [897, 699, 500, 301]}}, "conductivity_over_relaxation_time_1e18_per_ohm_m_s": {"300 K": [0.0018, 0.018, 0.18, 1.7], "600 K": [0.0012, 0.012, 0.12, 1.2], "900 K": [0.00094, 0.0094, 0.094, 0.91]}, "conductivity_over_relaxation_time_by_axis_1e18_per_ohm_m_s": {"a": {"300 K": [0.0017, 0.017, 0.17, 1.6], "600 K": [0.0011, 0.011, 0.11, 1.1], "900 K": [0.00088, 0.0088, 0.088, 0.85]}, "c": {"300 K": [0.0019, 0.019, 0.19, 1.8], "600 K": [0.0013, 0.013, 0.13, 1.3], "900 K": [0.0011, 0.011, 0.1, 1.0]}}, "fermi_level_below_the_valence_band_top_eV": {"300 K": [-0.21, -0.15, -0.09, -0.03], "600 K": [-0.46, -0.34, -0.22, -0.1], "900 K": [-0.71, -0.54, -0.36, -0.17]}, "conductivity_mass_in_electron_masses": {"300 K": [16, 16, 16, 17], "600 K": [24, 24, 24, 24], "900 K": [30, 30, 30, 31]}, "seebeck_mass_in_electron_masses": {"300 K": [15, 15, 15, 14], "600 K": [9.4, 9.4, 9.3, 9.0], "900 K": [7.5, 7.5, 7.5, 7.3]}, "highest_power_factor_over_relaxation_time_1e10_W_per_m_K2_s": {"300 K": 10, "600 K": 8.7, "900 K": 8.1}, "doping_at_that_power_factor_per_cm3": {"300 K": 1e+21, "600 K": 1e+21, "900 K": 1e+21}, "seebeck_coefficient_at_that_power_factor_microvolt_per_K": {"300 K": 246, "600 K": 275, "900 K": 299}, "gap_of_these_bands_eV": 2.67}, "structure": {"cell": {"a": 5.184, "c": 14.659}, "sites": [["Ca", "3a", 0, 0, 0], ["Pd", "3b", 0, 0, 0.5], ["F", "18f", 0.0373, 0.3653, 0.2432]], "relaxed_in": "r²SCAN", "starting_structure": "a measured one from the Crystallography Open Database"}, "ground_state": {"method": "r²SCAN", "program": "dft", "energy_above_hull_meV_per_atom": 0, "magnetic_order": "none"}, "notes_on_the_results": {"notes": ["The holes are so heavy that they may hop rather than move in bands, which the calculation assumes.", "The bands have a gap of 2.67 eV, against a gap of 2.70 eV without spin–orbit coupling.", "Within 0.3 eV of their top, the valence bands have maxima at the zone-boundary point k = (0.5, 0, 0.5) (3 valleys), at a point near k = (0.42, −0.01, 1.25) (6 valleys, 0.18 eV lower) and at a point near k = (0.08, 0.07, 1.48) (one valley, 0.28 eV lower). Here k is in the reciprocal axes of the conventional cell. Valleys with a barrier of under 15 meV between them count as one.", "The highest power factor is sought among the dopings of 10¹⁷ to 10²¹ per cm³ that give the coefficient the carriers' own sign, and leave the Fermi level within 0.5 eV of the gap. At 300, 600 and 900 K it is still rising at one of those limits."], "on_the_method": {"known_error": "In our only tests with gaps over 1 eV in r²SCAN, on three oxides and TiCoSb, whose gaps reach 2.2 eV, it fell short of all 14 measured coefficients, typically by a third."}}, "run_times": {"this_property": ["r²SCAN+SOC single point with band energies, 2 runs (8 atoms, 98 k-points): 8 s (bands at 36 k-points) and 10 s (bands at 60 k-points) on 16 vCPUs (AMD EPYC).", "BoltzTraP2, band interpolation and Boltzmann transport (8 atoms, 5 bands, 60 irreducible k-points): 5 s on 4 vCPUs (Intel Xeon).", "BoltzTraP2, band interpolation and search for valleys (8 atoms, 5 bands, 60 irreducible k-points): 2 s on 4 vCPUs (Intel Xeon).", "Together these used 5.3 vCPU-minutes."]}}